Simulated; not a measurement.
{"formula": "La5Pd2Al3", "space_group": "Cmcm", "property": "plasma frequency and Fermi velocity", "method": {"name": "r²SCAN", "program": "The DFT code and BoltzTraP2 26.3.1", "known_error": "In our tests on 28 metals, its plasma frequencies missed the measured ones by 13% in the median and were mostly too high, most of all in the magnets Fe and FeSn, at 1.7 and 2.6 times the measured."}, "notes": ["BoltzTraP2 interpolated the bands from 478 irreducible k-points. The sums over the Fermi surface are at 300 K, without spin–orbit coupling. The plasma frequency is Drude's, unscreened. All electrons are taken to have one mean free path λ, which isn't calculated. Correlations that make electrons heavier are left out."], "values": {"plasma_frequency_eV": 1.73, "rms_fermi_velocity_1e5_m_per_s": 2.02, "resistivity_times_mean_free_path_1e-16_ohm_m2": 35.9, "lowest_plasma_frequency_eV": 1.57, "highest_plasma_frequency_eV": 1.9, "resistivity_times_mean_free_path_along_best_axis_1e-16_ohm_m2": 30.9, "resistivity_times_mean_free_path_along_worst_axis_1e-16_ohm_m2": 42.0}, "structure": {"cell": {"a": 14.471, "b": 7.115, "c": 10.576}, "sites": [["La", "4c", 0, 0.1157, 0.25], ["La", "8e", 0.369, 0, 0], ["La", "8g", 0.2152, 0.7552, 0.25], ["Pd", "8f", 0, 0.1792, 0.5639], ["Al", "4c", 0, 0.5985, 0.25], ["Al", "8e", 0.1498, 0, 0]], "relaxed_in": "r²SCAN", "starting_structure": "a calculated one from the Open Quantum Materials Database"}, "ground_state": {"method": "r²SCAN", "program": "dft", "energy_above_hull_meV_per_atom": 29, "magnetic_order": "none"}, "notes_on_the_results": {"notes": ["The plasma frequency is 1.90 eV along c, 1.70 along a and 1.57 along b, with a root mean square of 1.73. On their own k-mesh, these sums have 0.77 states per eV and atom at the Fermi level.", "The resistivity times λ is 30.9 × 10⁻¹⁶ Ω m² along c, 36.5 along a and 42.0 along b, with a harmonic mean of 35.9."]}, "run_times": {"this_property": ["r²SCAN single point with band energies, 7 runs (20 atoms, 108 k-points): from 18 s (bands at 37 k-points) to 59 s (bands at 478 k-points) on 16 vCPUs, summing to 5.0 min.", "BoltzTraP2, band interpolation and Boltzmann transport, 4 runs (20 atoms, 12 bands): from 3 s (37 irreducible k-points) to 5 s (478 irreducible k-points) on 4 vCPUs (AMD EPYC), summing to 15 s.", "Together these used 82 vCPU-minutes."]}}